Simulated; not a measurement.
{"formula": "Ni3Sn4", "space_group": "C2/m", "property": "relaxed structure and ground state", "method": {"name": "optB86b-vdW", "program": "VASP 6.6.1", "in_general": "The crystal is relaxed with density functional theory in VASP, a plane-wave PAW code, using optB86b-vdW, a nonlocal van der Waals functional, with spin. DFT starts from a learned potential's guess (PET-MAD or PET-OMat) where that lies near the starting structure, and from the starting structure too where the guess goes far. A few collinear magnetic orders are tried wherever a moment survives, and the relaxation keeps the starting symmetry unless such an order lowers it. All this is at 0 K, for perfectly ordered crystals, without zero-point energy, spin–orbit coupling or a Hubbard U. VASP gives the energies, forces and stresses, and our own optimiser moves the atoms and the cell, with the stress corrected for the finite cutoff."}, "values": {"volume_Å3_per_atom": 17.9, "density_g_per_cm3": 8.62, "formation_energy_eV_per_atom": -0.243, "band_gap_eV": 0.0, "magnetic_order": "none"}, "structure": {"cell": {"a": 12.206, "b": 4.062, "c": 5.237, "beta": 105.11}, "sites": [["Ni", "2a", 0, 0, 0], ["Ni", "4i", 0.2159, 0, 0.3358], ["Sn", "4i", 0.1715, 0, 0.8118], ["Sn", "4i", 0.4279, 0, 0.6869]], "relaxed_in": "optB86b-vdW", "starting_structure": "a measured one from the Crystallography Open Database", "before_relaxation": {"space_group": "C2/m", "cell": {"a": 12.214, "b": 4.06, "c": 5.219, "beta": 105}, "sites": [["Ni", "2a", 0, 0, 0], ["Ni", "4i", 0.2147, 0, 0.3369], ["Sn", "4i", 0.1718, 0, 0.8123], ["Sn", "4i", 0.4286, 0, 0.6864]]}}, "measured": ["Measured at an unlisted temperature: a = 12.214 Å, b = 4.060 Å, c = 5.219 Å and β = 105.00° (Jeitschko and Jaberg, Acta Crystallographica B 38, 598, 1982; COD 2106093). The relaxed volume is 0.3% larger. In the measured cell, the relaxed fractional coordinates put every atom within 0.02 Å of its measured place."], "notes_on_the_results": {"notes": ["Relaxed Ni₃Sn₄: space group C2/m, 7 atoms in the primitive cell, 17.90 Å³ per atom, 8.62 g/cm³", "Neighbours: Ni1 has 6 Sn (2 at 2.54 and 4 at 2.61 Å) and 2 Ni at 2.76 Å. Ni2 has 3 Ni (2 at 2.65 and 1 at 2.76 Å) and 7 Sn at 2.65 to 2.76 Å. Sn1 has 5 Ni at 2.54 to 2.69 Å and 5 Sn (2 at 3.12, 2 at 3.28 and 1 at 3.36 Å). Sn2 has 5 Ni (2 at 2.61, 2 at 2.67 and 1 at 2.76 Å) and 5 Sn at 2.95 to 3.36 Å.", "Formation energy: −0.243 eV per atom, from ferromagnetic fcc Ni (space group Fm-3m) and white Sn (space group I4_1/amd; optB86b-vdW puts this form 23 meV per atom lower than grey Sn).", "Magnetism: no moments. No lower state came from starting with parallel spins.", "Band gap (optB86b-vdW): none, so it is a metal. The density of states at the Fermi level, averaged over about 0.1 eV, is 0.42 per eV per atom."]}, "run_times": {"this_calculation": ["VASP, optB86b-vdW single point, 5 runs (7 atoms): from 81 s (48 k-points, spin-polarised, light settings) to 2.7 min (200 k-points, spin-polarised, light settings) on 16 vCPUs, summing to 9.9 min.", "The learned potential PET-OMat, finite-difference Hessian to precondition DFT's relaxation, 2 runs (7 atoms): 6 s each on 4 vCPUs (AMD EPYC).", "VASP, optB86b-vdW relaxation, 2 runs (7 atoms, 3 steps): 4.7 min (160 k-points) and 8.7 min (420 k-points) on 16 vCPUs (AMD EPYC).", "VASP, optB86b-vdW single point with band energies (7 atoms, 392 k-points, bands at 282 k-points): 6.0 min on 16 vCPUs (AMD EPYC).", "Together these used 7.8 vCPU-hours."]}}